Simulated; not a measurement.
{"formula": "YF3", "space_group": "P6_3/m", "property": "point defect", "of": {"defect": "interstitial Y"}, "method": {"name": "r²SCAN supercell at one k-point, searched from several starting structures in PBEsol, corrected for its size, and set against HSE06's band edges", "program": "VASP 6.6.1, with our DFT code for the band edges and the permittivity, and pydefect 0.10.1 for the correction"}, "notes": ["Charges from +3 to −3 were calculated, in a supercell of 72 atoms whose images lie 10.2 Å apart. There, at one mean-value k-point, away from Γ, VASP relaxed 18 defect structures with PBEsol, and then, with r²SCAN, the best at each charge that the defect held. A relaxation stops, often at its first step in the second functional, once it is predicted to gain under 4 meV more in the first or 8 meV in the second, and that gain is counted. One that runs out of steps may have up to 50 meV left. The size correction (after Kumagai and Oba) uses a static permittivity of 6.4 to 9.0 by axis.", "The remaining notes are on the crystal's structure and ground state.", "The gap of a halide in r²SCAN is typically 25 to 35% too narrow, by our tests."], "caution": "Some of these results are doubtful; see the notes after them.", "structure": {"cell": {"a": 5.872, "c": 3.576}, "sites": [["Y", "2c", "1/3", "2/3", 0.25], ["F", "6h", 0.4053, 0.0855, 0.25]], "relaxed_in": "r²SCAN", "starting_structure": "a calculated one from the Open Quantum Materials Database"}, "values": {"host_band_gap_eV": 10.43, "stable_charges": null, "transition_levels": [{"charges": "+3/+2", "above_valence_band_eV": 7.87, "below_conduction_band_eV": 2.56}, {"charges": "+2/+1", "above_valence_band_eV": 8.15, "below_conduction_band_eV": 2.28}, {"charges": "+1/0", "above_valence_band_eV": 8.21, "below_conduction_band_eV": 2.22}, {"charges": "0/-1", "above_valence_band_eV": null, "below_conduction_band_eV": null}, {"charges": "-1/-3", "above_valence_band_eV": null, "below_conduction_band_eV": null}], "formation_energy_with_fermi_level_at_valence_band_top_eV": {"+3": -20.25, "+2": -12.38, "+1": -4.22, "0": 3.99, "-1": null, "-2": 23.6, "-3": 33.3}, "formation_energy_with_fermi_level_in_mid_gap_eV": -4.6, "growth_for_these_energies": {"favours_the_defect": "most", "chemical_potentials_from_elements_at_0_K_eV": {"Y": 0.0}, "in_equilibrium_with": ["elemental Y"]}, "opposite_growth": {"chemical_potentials_from_elements_at_0_K_eV": {"Y": -14.6}, "in_equilibrium_with": ["F₂ gas at 1000 K and 1 bar"], "adds_to_formation_energy_eV": 14.61}, "unpaired_electrons": {"+3": 0, "+2": 1, "+1": 2, "0": 1, "-1": 0, "-3": 0}, "capture_of_a_carrier": {"charge_before": 2, "captures": "hole", "zero_phonon_line_eV": 7.87, "relaxation_energy_eV": 2.26, "mean_phonon_energy_meV": 39, "huang_rhys_factor": null, "classical_barrier_to_nonradiative_capture_eV": null, "emission_peak_if_radiative_eV": 5.61, "emission_width_at_300_K_eV": 0.88}}, "ground_state": {"method": "r²SCAN", "program": "our DFT code", "energy_above_hull_meV_per_atom": 18, "magnetic_order": "none"}, "notes_on_the_results": {"notes": ["Aligned by the mean electrostatic potential, HSE06's valence-band top lies 1.07 eV below r²SCAN's, and its conduction-band bottom 0.45 eV above r²SCAN's, whose gap is 8.91 eV with the supercell's settings. Unless it is said below, a deep level stays put while those edges move, so its depth changes by that edge's shift.", "At a charge of +3, it has 9 F at 2.23 to 2.38 Å. At a charge of +2, with one unpaired electron and 78% of the atoms' spin on one Y, it has 6 F at 2.24 to 2.30 Å. At a charge of +1, with two unpaired electrons and 65% of the atoms' spin on one Y, it has 6 F at 2.36 Å. At a charge of 0, with one unpaired electron and 72% of the atoms' spin on three Y, it has 6 F at 2.09 to 2.51 Å, and one F atom has moved 2.2 Å off its site. At a charge of −3, it has 5 F at 2.13 to 2.50 Å, and 2 F atoms have moved 2.2 to 2.5 Å off their sites.", "At a charge of −1 it or the atoms near it can rearrange, but the best such structure that was found misses being stable by 0.63 eV where it comes nearest: it has 6 F at 2.24 to 2.45 Å.", "At a charge of +2 the defect can capture a hole from the valence-band top, which frees 7.87 eV. The atoms then move, by 9.8 amu^½ Å in mass-weighted distance, and give 2.26 eV to phonons, so the emission peaks at 5.61 eV. Of that relaxation, 0.79 eV is the correction for the cell's size, mostly for the ions' polarisation beyond it. The motion and its forces are only those within the cell. By the forces that set off that motion, the phonons' mean energy is 39 meV. That makes the band 0.70 eV wide at half its height in the cold, and 0.88 eV at 300 K. The classical barrier to capture and the Huang–Rhys factor are too sensitive to the small forces that were left on the initial structure to be given. Any error in HSE06's gap passes into these energies. Stiff modes rule the phonons' mean energy, so a Huang–Rhys factor made from it would be a lower bound. The hole is taken from its band's edge, though by this method it first traps itself in this crystal, by 1.77 eV, which would lower the zero-phonon line by as much. In our tests in GaN, this method's emission peaks were 0.15 to 0.9 eV too low.", "Where this defect's charge is −2 or −3, an atom has left its site, or a carrier lies some way off, so the defect has no clear centre. The size correction's point charge is then put at whichever of several places, among the defect's parts, makes the correction largest. One point charge describes so extended a defect only roughly, so those energies and their levels are less sure.", "The closed shell at a charge of −1 came out unstable beside a stable open one, from whose structure it wasn't started. So a lower form or spin of it may have been missed, and its energy and levels aren't settled.", "These numbers aren't settled, and are only for information. The charges that came out stable are +3, +2, +1, 0 and −3. With the Fermi level at the valence-band top, the formation energy came out at 14.38 eV at a charge of −1. Counted from the valence-band top, the runs put the level (0/−3) at 9.77 eV.", "F₂ is taken as no richer than at 1000 K and 1 bar, and all else is at 0 K. With the Fermi level less than 6.75 eV above the valence-band top its energy is below zero, so it would form until it had pushed the Fermi level back.", "The size correction reaches 2.7 eV, so the energy at a charge of +3 and −3 is less sure. The charge +1 is stable by only 0.03 eV, which is within this method's error, so it may not be stable at all. Each charge's spin was chosen at a k-point that splits degenerate levels, and in PBEsol unless another came close there, so a higher one may be the true one. Only the nearest neighbours are listed, so longer bonds may be left out. Where Y has a partly filled d shell, its levels are less sure, since r²SCAN misplaces such a shell. HSE06 often makes so wide a gap too narrow, by a few tenths of an eV or, in the widest, by over 2 eV, so levels may lie further from one edge or both than is given, and one just inside the true gap may be missed. The edges' error also passes into the formation energies of charged states, and of those with a shallow or localised carrier.", "The remaining notes are on the crystal's structure and ground state.", "The crystal lies 18 meV per atom above another structure of this formula, a measured one (COD 4124705) in space group Pnma."], "on_the_method": {"known_error": "This sort of defect wasn't checked systematically, but donors' levels deeper than 0.1 eV were 0.4 eV from measured ones on average, and anion vacancies' 0.6 eV; formation energies were 0.5 eV off for Schottky and Frenkel pairs, nearly all in halides, and a like calculation of neutral oxygen vacancies was 0.8 eV off."}}, "run_times": {"this_property": ["Our DFT code, r²SCAN single point (8 atoms, 112 k-points): 5 s on 4 vCPUs (AMD EPYC).", "Our DFT code, HSE06 single point with band energies (8 atoms, 96 k-points, bands at 1 k-point): 14 s on 16 vCPUs (AMD EPYC).", "Our DFT code, r²SCAN single point with band energies (8 atoms, 200 k-points, bands at 4 k-points): 6 s on 4 vCPUs (AMD EPYC).", "Our DFT code, r²SCAN DFPT Γ-point phonons, permittivity and Born charges with their ground state (8 atoms, 112 k-points, further k-points of its own for the field's response): 13 s on 16 vCPUs (AMD EPYC).", "pydefect, finite-size charge corrections, 25 runs: 2 to 3 s each on 4 vCPUs, summing to 63 s.", "Its runs, timed or not, include those on the perfect crystal, and any on an element, but not those behind its hull of competing phases."]}}